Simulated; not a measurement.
{"formula": "NaUI4Cl2", "space_group": "C2", "property": "Bader charges", "method": {"name": "r²SCAN+U (U = 1 eV on uranium), with Bader's analysis of the density", "program": "our DFT code", "known_error": "In our tests on over 100 crystals, our DFT code's and VASP's mean charges of an element differed by 0.01 e in the median, and by about 0.3 e at most, in perchlorates, where our DFT code's match a calculation with all the electrons."}, "notes": ["A Bader charge is not an oxidation state: in a salt it's usually smaller, and in an alloy it also counts how the atoms share the space.", "Our own script averages the atoms' charges, and gives any maximum of the density on a bond between two like atoms of a non-metal or metalloid to those atoms.", "The values leave out spin–orbit coupling.", "The remaining notes are on the crystal's structure and ground state.", "The ground state's moments on uranium are the spins alone, without the orbital moments that spin–orbit coupling brings. The real moments on uranium, and their order, may be quite different, or they may vanish.", "In our tests on UO₂, CeO₂ and CeF₃, the gap in r²SCAN+U was about 1 to 3 eV too narrow (against the measured gaps in Chen and Kaltsoyannis, J. Phys. Chem. C 126, 11426, 2022; Lukens et al., Chemical Science, 2023; and Itoh et al., Journal of Luminescence, 2009).", "With spin–orbit coupling a gap in r²SCAN+U is usually too narrow, so it needn't be nearer the real one than the gap without.", "r²SCAN+U can choose the wrong magnetic order, or give one to a crystal that really has none."], "values": {"mean_charges_e": {"Na": 0.89, "U": 2.2, "I": -0.46, "Cl": -0.62}, "mean_basin_volumes_Å3": {"Na": 10.7, "U": 19.6, "I": 52.1, "Cl": 37.0}}, "structure": {"cell": {"a": 7.584, "b": 12.308, "c": 7.458, "beta": 112.79}, "sites": [["Na", "2a", 0, 0, 0], ["U", "2b", 0, 0.217, 0.5], ["I", "4c", 0.2353, 0.209, 0.268], ["I", "4c", 0.2495, 0.0464, 0.7497], ["Cl", "4c", 0.2162, 0.3611, 0.721]], "relaxed_in": "r²SCAN+U (U = 1 eV on uranium)", "starting_structure": "a calculated one, made by putting other elements into a structure from the Materials Project or the Crystallography Open Database and relaxing it with the learned potential PET-OMat"}, "ground_state": {"method": "r²SCAN+U", "program": "our DFT code", "energy_above_hull_meV_per_atom": 56, "magnetic_order": "antiferromagnetic"}, "notes_on_the_results": {"notes": ["The basins leave out 3% of the cell, where the density is under 0.001 electrons per bohr³.", "The remaining notes are on the crystal's structure and ground state.", "The spins lie 7.2 Å or more apart and hardly couple, so they would be paramagnetic at all but the lowest temperatures."]}, "run_times": {"this_property": ["Our DFT code, r²SCAN+U single point with Bader charges (16 atoms, 75 k-points, spin-polarised): 61 s on 16 vCPUs (AMD EPYC)."]}}